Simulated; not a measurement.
{"formula": "Y2Ni4SnGe3", "space_group": "P-4m2", "property": "optical response and colour of a metal", "method": {"name": "r²SCAN", "program": "dft", "known_error": "In our tests on 21 metals, its reflectance near 633 nm missed the measured one by 4 percentage points in the median, but by 19 to 28 in copper, TiN and AuAl₂, and in an earlier test by 38 in VN."}, "notes": ["The spectrum is that of independent particles, without local fields or spin–orbit coupling. The free electrons' damping isn't calculated, but taken as 0.1 eV. The transitions between bands are smeared by 0.1 eV, and their lifetimes, which would smooth peaks and dips, are left out.", "A reflectance is a flat surface's at normal incidence, and the colour is that of its mirror reflection in daylight. They and ε are means over polarisations. The film is free-standing and has that mean ε, and the sunlight is AM1.5G. The sphere is far smaller than the wavelength, and a value for a range is a mean over photon energy. The dip is the lowest clear local minimum from 390 to 750 nm, and its place is only rough.", "The lowest plasmon is taken as the first energy at which ε₁ rises through zero with an ε₂ under 2, or under 5 if that zero is sharp. The strongest peak of energy loss can lie far higher. Over 8 eV ε₁ often grazes zero, so the plasmon can be many eV wide, and another zero could have counted. Its energy hasn't been tested against measurement."], "structure": {"cell": {"a": 4.09, "c": 9.888}, "sites": [["Y", "2g", 0, 0.5, 0.2357], ["Ni", "1a", 0, 0, 0], ["Ni", "1b", 0.5, 0.5, 0], ["Ni", "2g", 0, 0.5, 0.6416], ["Sn", "1c", 0.5, 0.5, 0.5], ["Ge", "1d", 0, 0, 0.5], ["Ge", "2g", 0, 0.5, 0.8762]], "relaxed_in": "r²SCAN", "starting_structure": "a calculated one from the Alexandria database"}, "values": {"unscreened_plasma_energy_of_free_electrons_eV": 4.88, "least_unscreened_plasma_energy_over_polarisations_eV": 4.62, "polarisation_of_plasmon_and_onset": "none, as they are those of the mean ε", "lowest_plasmon_eV": 15.9, "interband_onset_eV": null, "reflectance_percent": {"450 nm": 38, "550 nm": 45, "633 nm": 49, "650 nm": 50}, "permittivity_at_633_nm": {"ε1": -2.1, "ε2": 13}, "dip_in_reflectance": {"wavelength_nm": 420, "reflectance_percent": 37}, "interband_ε2": {"0.5 eV": 45, "0.75 eV": 33, "1 eV": 23, "1.25 eV": 18, "1.5 eV": 16, "2 eV": 13, "3 eV": 9.8, "5 eV": 8.8}, "plasmonic_quality_−ε1/ε2_at_633_nm": 0.16, "colour_CIELAB": {"L*": 73, "a*": 1, "b*": 8, "C*": 8}, "sunlight_absorbed_by_an_opaque_piece_percent": 43, "daylight_through_a_10_nm_film_percent": 37, "width_of_hyperbolic_range_eV": 0.0, "absorption_of_a_small_sphere_in_water_um2_per_um3": {"400 to 700 nm": 20, "700 to 1350 nm": 7.1}, "mean_interband_ε2_from_800_to_2500_nm": 25}, "ground_state": {"method": "r²SCAN", "program": "dft", "energy_above_hull_meV_per_atom": 24, "magnetic_order": "none"}, "notes_on_the_results": {"notes": ["The free electrons' plasma energy is 4.88 eV (5.0 across c and 4.6 along c). The mean ε₁ first rises through zero at 2.30 eV, but with an ε₂ of 11 that is too damped to count as a plasmon. The lowest zero that is sharp, or has little loss, is the plasmon at 15.90 eV.", "The mean ε₂ of the transitions between bands is already over 1 at 0.3 eV, the lowest energy that is looked at, so no onset is given. A clear window, in which it stays under 1 just above the plasmon, is looked for only where the plasmon lies under 5 eV.", "At 633 nm, by axis, ε is −2.6 + 16i across c and −1.1 + 7.5i along c. Depending on the polarisation, it reflects 54% across c and 41% along c, a contrast of 13 points.", "The absorption of a small sphere of it in water has no strong, clear peak between 0.5 and 5 eV, but rises to 55 μm² per μm³ by 5 eV. The sphere's plasmon needs ε₁ near −3.5 and a small ε₂.", "From 2.03 eV to 2.61 eV, ε₁ is negative for one polarisation and positive for another, and that is the widest of several such stretches. But to count as hyperbolic it has to be larger in size than ε₂ in both, and no such range is 0.05 eV wide. Within that stretch it comes nearest at 2.15 eV, where ε is −3.0 + 13i across c and 1.9 + 8.2i along c."]}, "run_times": {"this_property": ["r²SCAN single point with independent-particle optics (10 atoms, 384 k-points, 192-point k-mesh for the optics, 158 bands, k·p interpolation between the k-points): 2.2 min on 4 vCPUs (AMD EPYC)."]}}